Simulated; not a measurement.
{"formula": "CrVO3", "space_group": "P1", "property": "relaxed structure and formation energy", "method": {"name": "r²SCAN+U (U = 1 eV on Cr and 1 eV on V)", "program": "dft", "known_error": "On oxides and halides with a U in our tests, it missed measured formation enthalpies by 0.03 eV per atom and volumes by 1% on average. Its competing phases and elements may have used any of our builds. Put on one zero, their energies agreed within 0.13 meV per atom in nine of ten, but about one magnetic run in fifty ended in another state."}, "notes": ["A learned potential took the relaxation's first steps, and DFT finished it. No distortion of lower symmetry was looked for, except any that an order of spins or orbitals brings, so the crystal may be unstable against one.", "The hull is built from a list of measured and predicted phases of these elements, in the same method. Most of those were relaxed by a learned potential and then loosely by DFT, which in a few left the potential's cell as it was.", "The energies of the metals with a U, and of O₂, F₂ and Cl₂, each have a shift that is fitted to measured formation enthalpies.", "A label such as Cr1 counts that element's sites, in the structure's order.", "The formation energy is relative to Cr's fitted energy, V's fitted energy and O₂'s fitted energy.", "Its gap is called direct or indirect in the zone of the magnetic cell, which is twice as large as the crystal's primitive cell and folds its bands.", "In our tests on oxides, the gap in r²SCAN with a U missed measured ones by 0.5 eV on average, and was about as often too wide as too narrow.", "r²SCAN+U can choose the wrong magnetic order, or give one to a crystal that really has none."], "caution": "Some of these results are doubtful; see the notes after them.", "structure": {"cell": {"a": 5.005, "b": 5.431, "c": 7.354, "alpha": 83.52, "beta": 90.01, "gamma": 89.93}, "sites": [["Cr", "1a", 0, 0, 0], ["Cr", "1a", -0.0018, 0.6114, 0.3066], ["Cr", "1a", -0.0001, 0.607, 0.8083], ["Cr", "1a", 0.4989, 0.1105, 0.3045], ["V", "1a", 0.4984, 0.1046, 0.8033], ["V", "1a", 0.4995, 0.5041, 0.0082], ["V", "1a", 0.4995, 0.5067, 0.5057], ["V", "1a", 0.9971, 1.0085, 0.4998], ["O", "1a", 0.1487, 0.6516, 0.5573], ["O", "1a", 0.1529, 0.957, 0.2501], ["O", "1a", 0.1925, 0.3046, 0.9063], ["O", "1a", 0.304, 0.8036, 0.9049], ["O", "1a", 0.3418, 0.4559, 0.2542], ["O", "1a", 0.3531, 0.1502, 0.5567], ["O", "1a", 0.6525, 0.1502, 0.0561], ["O", "1a", 0.656, 0.4584, 0.7521], ["O", "1a", 0.6901, 0.8063, 0.3984], ["O", "1a", 0.8051, 0.3068, 0.3995], ["O", "1a", 0.8484, 0.6526, 0.058], ["O", "1a", 0.8527, 0.9563, 0.7497]], "relaxed_in": "r²SCAN+U (U = 1 eV on Cr and 1 eV on V)", "before_relaxation": {"source": "a calculated one from the Materials Project", "space_group": "P1", "cell": {"a": 5.049, "b": 5.388, "c": 7.359, "alpha": 83.95, "beta": 89.79, "gamma": 89.87}, "sites": [["Cr", "1a", 0, 0, 0], ["Cr", "1a", 0.0003, 0.599, 0.3014], ["Cr", "1a", 0.0016, 0.6023, 0.8033], ["Cr", "1a", 0.4997, 0.0983, 0.299], ["V", "1a", 0.4973, 0.1066, 0.7976], ["V", "1a", 0.4998, 0.5018, 0.0035], ["V", "1a", 0.5007, 0.4956, 0.5055], ["V", "1a", 0.9969, 0.9993, 0.5014], ["O", "1a", 0.1524, 0.6413, 0.5537], ["O", "1a", 0.1529, 0.9488, 0.2495], ["O", "1a", 0.1927, 0.3039, 0.9025], ["O", "1a", 0.3047, 0.804, 0.9004], ["O", "1a", 0.3467, 0.4494, 0.2506], ["O", "1a", 0.3511, 0.1405, 0.5519], ["O", "1a", 0.6526, 0.1464, 0.0514], ["O", "1a", 0.6592, 0.4571, 0.7498], ["O", "1a", 0.6931, 0.7953, 0.399], ["O", "1a", 0.8038, 0.2955, 0.3973], ["O", "1a", 0.8516, 0.6507, 0.0539], ["O", "1a", 0.853, 0.956, 0.7489]]}}, "values": {"formation_energy_eV_per_atom": -2.437, "energy_above_hull_meV_per_atom": 9, "band_gap_eV": 1.06, "gap_is_direct": true, "least_direct_gap_eV": 1.06, "density_g_per_cm3": 5.05, "volume_Å3_per_atom": 9.93, "magnetic_order": "antiferromagnetic", "kind_of_order_is_decided_in_this_method": true, "net_moment_μB_per_formula_unit": 0.0, "dimensions_of_bonding": 3, "is_polar": true, "nearest_neighbours_Å": {"V–O": 1.94, "Cr–O": 1.96}, "neighbours": {"Cr1, Cr2, Cr3 and Cr4": "6 O at 1.96 to 2.04 Å [CrO₆ octahedron, angles 80 to 100°]", "V1, V2, V3 and V4": "6 O at 1.94 to 2.08 Å [VO₆ octahedron, angles 79 to 102°]", "O1, O4, O5, O10 and O12": "2 V at 1.95 to 2.08 Å and 2 Cr at 1.97 to 2.04 Å", "O2 and O11": "3 Cr at 1.97 to 2.03 Å and 1 V at 1.98 to 2.04 Å", "O3, O7 and O9": "2 Cr at 1.96 to 2.03 Å and 2 V at 1.97 to 2.08 Å", "O6": "3 V (1 at 1.94, 1 at 2.00 and 1 at 2.07 Å) and 1 Cr at 2.03 Å", "O8": "3 V (1 at 1.96, 1 at 2.07 and 1 at 2.08 Å) and 1 Cr at 1.97 Å"}, "shortest_distances_of_other_pairs_Å": {"Cr–Cr": 2.69, "Cr–V": 2.71, "V–V": 2.78}, "lowest_mixture_of_other_formulas": [{"formula": "Cr2O3", "space_group": "R-3c", "share_of_atoms": 0.5, "formation_energy_eV_per_atom": -2.375, "structure_is_from": "the Materials Project"}, {"formula": "V2O3", "space_group": "C2/c", "share_of_atoms": 0.5, "formation_energy_eV_per_atom": -2.517, "structure_is_from": "the Materials Project"}], "energy_above_that_mixture_meV_per_atom": 9}, "notes_on_the_results": {"notes": ["Through its 6 O, each Cr shares faces with 0 to 1 Cr and 0 to 1 V, edges with 0 to 1 Cr and 2 to 3 V, and corners with 3 to 6 Cr (Cr–O–Cr 121 to 135°) and 3 to 6 V. Through its 6 O, each V shares faces with 0 to 1 Cr and 0 to 1 V, edges with 2 to 3 Cr and 0 to 1 V, and corners with 3 to 6 Cr and 3 to 6 V (V–O–V 119 to 132°).", "Another structure of this formula, one from the Materials Project in space group C2, lies 2 meV per atom below the crystal, which counts as a tie, and has nearly the same volume.", "Occupations of the d shells' natural orbitals, out of 1 for each spin, with U = 1 eV on Cr and 1 eV on V: Cr1, majority 0.98 × 2, 0.97, 0.32, 0.31 and minority 0.24 × 2, 0.11, 0.09 × 2; Cr2, majority 0.98 × 2, 0.97, 0.31, 0.30 and minority 0.25, 0.24, 0.11, 0.09 × 2; Cr3, majority 0.98 × 2, 0.97, 0.33, 0.32 and minority 0.23 × 2, 0.10, 0.09, 0.08; Cr4, majority 0.98 × 2, 0.97, 0.31, 0.30 and minority 0.25, 0.24, 0.11, 0.09 × 2. Other sites are left out.", "The electrons with a U may settle in several states, and this is the lowest that a search found in this cell."]}, "run_times": {"relaxation_and_ground_state": ["The learned potential PET-OMat, first guess at the structure, which DFT may not use (20 atoms): 19 s on 4 vCPUs (AMD EPYC).", "r²SCAN+U single point, 61 runs: from 16 s (40 atoms, 12 k-points, spin-polarised, light settings) to 5.4 min (20 atoms, 192 k-points, spin-polarised) on 16 vCPUs (Intel Xeon), summing to 67 min.", "r²SCAN+U search for the lowest filling of the orbitals (20 atoms, 18 k-points, spin-polarised, light settings): 8.6 min on 4 vCPUs (Intel Xeon).", "r²SCAN+U search for the lowest filling of the orbitals (40 atoms, 9 k-points, spin-polarised, light settings): 41 s on 16 vCPUs (Intel Xeon).", "r²SCAN+U relaxation, 8 runs (spin-polarised): from 68 s (20 atoms, 54 k-points, 6 steps) to 2.9 min (20 atoms, 90 k-points, 10 steps) on 16 vCPUs (Intel Xeon), summing to 16 min.", "r²SCAN+U single point with band energies, 2 runs (40 atoms, 96 k-points, spin-polarised): 2.0 min (bands at 14 k-points) and 3.8 min (bands at 76 k-points) on 16 vCPUs (Intel Xeon).", "Together these used 24 vCPU-hours."]}}